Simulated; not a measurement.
{"formula": "LaMg3", "space_group": "Fm-3m", "property": "surface energy and work function", "of": {"face": "(1 0 0)", "termination": "half a plane of Mg, with LaMg at 1.88 Å beneath it as cut"}, "method": {"name": "r²SCAN on a slab", "program": "dft", "known_error": "In our r²SCAN tests, work functions were 0.2 eV too low on average and up to 0.7 (37 faces of 16 crystals), and five elements' mean surface energies within 21% of measurement; compounds' are untested."}, "notes": ["The surface stress is rough: in our test on one face of a metal, it went from 0.8 to 1.9 N/m with the mesh and the thickness.", "The cut leaves half of one plane on each side, and a face that ends in a whole plane can have very different values.", "The cut breaks 21.3 La–Mg (3.25 to 3.75 Å) and 14.2 Mg–Mg (3.25 Å) bonds per nm², for the two new faces together.", "The slab is bare and stoichiometric. A learned potential (PET-OMat) chose its cut and starting positions, from which r²SCAN relaxed it. A reconstruction may have been missed, and no other thickness was tried."], "caution": "The crystal's structure or ground state is in some doubt; see the notes after the results.", "values": {"surface_energy_J_per_m2": 1.01, "work_function_eV": 3.42, "tensile_surface_stress_averaged_over_directions_N_per_m": 0.8, "outer_atoms_move_out_from_slab_middle_A": {"Mg": -0.03}}, "structure": {"cell": {"a": 7.501}, "sites": [["La", "4a", 0, 0, 0], ["Mg", "4b", 0.5, 0.5, 0.5], ["Mg", "8c", 0.25, 0.25, 0.25]], "relaxed_in": "r²SCAN", "starting_structure": "a measured one from the Crystallography Open Database", "slab": {"atoms": 32, "thickness_A": 15.0, "surface_cell": {"a": 5.3, "b": 10.61, "gamma": 90.0}}}, "ground_state": {"method": "r²SCAN", "program": "dft", "energy_above_hull_meV_per_atom": 0, "magnetic_order": "none"}, "notes_on_the_results": {"notes": ["Another cut of this face gives 0.92 J/m², as the mean of its two sides.", "The remaining notes are on the crystal's structure and ground state.", "Learned potentials relaxed some other structures of this formula and put them higher, and DFT didn't calculate them, so one may still be lower."]}, "run_times": {"this_property": ["The learned potential PET-OMat, first guess at the structure, which DFT may not use (4 atoms): 9 s on 4 vCPUs (AMD EPYC).", "The learned potential PET-OMat, screening and relaxations of candidate slabs, 3 runs (at most 112 atoms): from 25 s (1 face) to 66 s (9 faces) on 16 vCPUs (AMD EPYC), summing to 2.0 min.", "r²SCAN relaxation in a fixed cell, 6 runs (cell with vacuum): from 14 s (16 atoms, 49 k-points, 4 steps) to 97 s (32 atoms, 28 k-points, 5 steps) on 16 vCPUs (AMD EPYC), summing to 4.1 min.", "r²SCAN single point, 8 runs: from 18 s (16 atoms, 121 k-points, cell with vacuum) to 97 s (32 atoms, 66 k-points, cell with vacuum) on 16 vCPUs (AMD EPYC), summing to 5.2 min.", "r²SCAN single point, 3 runs (4 atoms): from 27 s (1,815 k-points) to 51 s (2,200 k-points) on 4 vCPUs (AMD EPYC), summing to 1.8 min.", "Together these used 3.1 vCPU-hours.", "These runs were for 6 cuts of its faces together."]}}